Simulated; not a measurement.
{"formula": "CaZnH4", "space_group": "Cmcm", "property": "Bader charges", "method": {"name": "r²SCAN, with Bader's analysis of the density", "program": "our DFT code", "known_error": "In our tests on over 100 crystals, our DFT code's and VASP's mean charges of an element differed by 0.01 e in the median, and by about 0.3 e at most, in perchlorates, where our DFT code's match a calculation with all the electrons."}, "notes": ["A Bader charge is not an oxidation state: in a salt it's usually smaller, and in an alloy it also counts how the atoms share the space.", "Our own script averages the atoms' charges, and gives any maximum of the density on a bond between two like atoms of a non-metal or metalloid to those atoms.", "The remaining notes are on the crystal's structure and ground state.", "The gap in r²SCAN is typically 20 to 30% too narrow, by our tests."], "structure": {"cell": {"a": 6.799, "b": 6.131, "c": 6.969}, "sites": [["Ca", "4c", 0, 0.1432, 0.25], ["Zn", "4c", 0, 0.646, 0.25], ["H", "8f", 0, 0.1806, 0.5719], ["H", "8g", 0.1873, 0.4823, 0.25]], "relaxed_in": "r²SCAN", "starting_structure": "a calculated one, made by putting other elements into a structure from the Materials Project or the Crystallography Open Database and relaxing it with the learned potential PET-OMat"}, "values": {"mean_charges_e": {"Ca": 1.54, "Zn": 0.68, "H": -0.55}, "mean_basin_volumes_Å3": {"Ca": 13.9, "Zn": 15.7, "H": 10.7}}, "ground_state": {"method": "r²SCAN", "program": "our DFT code", "energy_above_hull_meV_per_atom": 15, "magnetic_order": "none"}, "notes_on_the_results": {"notes": ["The remaining notes are on the crystal's structure and ground state.", "The crystal lies 15 meV per atom above another structure of this formula, one built by analogy with a form of CaBeH₄, in space group P2_1/c."]}, "run_times": {"this_property": ["Our DFT code, r²SCAN single point with Bader charges (12 atoms, 256 k-points): 11 s on 4 vCPUs (Intel Xeon)."]}}